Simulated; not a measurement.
{"formula": "C14H20Cl2N2Na2O7S2", "space_group": "C2", "property": "Bader charges", "method": {"name": "r²SCAN+rVV10, with Bader's analysis of the density", "program": "our DFT code", "known_error": "In our tests on over 100 crystals, our DFT code's and VASP's mean charges of an element differed by 0.01 e in the median, and by about 0.3 e at most, in perchlorates, where our DFT code's match a calculation with all the electrons."}, "notes": ["Sites are numbered by element in the order of the structure's list, and are given only where an element's atoms differ by 0.05 e or more.", "A Bader charge is not an oxidation state: in a salt it's usually smaller, and in an alloy it also counts how the atoms share the space.", "Our own script averages the atoms' charges, and gives any maximum of the density on a bond between two like atoms of a non-metal or metalloid to those atoms.", "The remaining notes are on the crystal's structure and ground state.", "The gap in r²SCAN+rVV10 is typically 20 to 30% too narrow, by our tests."], "values": {"mean_charges_e": {"Na": 0.9, "C": -0.05, "O": -1.34, "N": -1.16, "H": 0.22, "S": 3.15, "Cl": -0.05}, "charges_of_unlike_sites_e": {"C1": -0.02, "C2": 0.0, "C3": -0.03, "C4": -0.03, "C5": -0.21, "C6": -0.03, "C7": -0.04, "O1": -1.26, "O2": -1.4, "O3": -1.24, "O4": -1.41, "H1": 0.61, "H2": 0.05, "H3": 0.05, "H4": 0.06, "H5": 0.02, "H6": 0.03, "H7": 0.11, "H8": 0.62, "H9": 0.07, "H10": 0.59}, "mean_basin_volumes_Å3": {"Na": 8.6, "C": 10.8, "O": 18.1, "N": 13.8, "H": 5.0, "S": 5.6, "Cl": 27.7}}, "structure": {"cell": {"a": 10.746, "b": 6.477, "c": 14.363, "beta": 100.43}, "sites": [["Na", "4c", 0.1442, -0.002, 0.9748], ["C", "4c", 0.0427, 0.8678, 0.6962], ["C", "4c", 0.0972, 0.8837, 0.3361], ["C", "4c", 0.1398, 0.4165, 0.5971], ["C", "4c", 0.146, 0.9651, 0.4252], ["C", "4c", 0.1854, 0.8204, 0.2805], ["C", "4c", 0.1851, 0.3377, 0.6866], ["C", "4c", 0.2247, 0.4803, 0.5407], ["O", "2a", 0, 0.2732, 0], ["O", "4c", 0.0593, 0.8691, 0.1061], ["O", "4c", 0.2068, 0.6738, 0.9093], ["O", "4c", 0.2457, 0.1625, 0.8666], ["N", "4c", 0.0422, 0.529, 0.1683], ["H", "4c", 0.0165, 0.3663, 0.0546], ["H", "4c", 0.0385, 0.4295, 0.5734], ["H", "4c", 0.071, 0.7079, 0.7114], ["H", "4c", 0.0739, 0.955, 0.7612], ["H", "4c", 0.0929, 0.9259, 0.6421], ["H", "4c", 0.0803, 0.0181, 0.469], ["H", "4c", 0.1202, 0.2902, 0.7318], ["H", "4c", 0.1278, 0.6098, 0.8774], ["H", "4c", 0.1916, 0.5422, 0.4704], ["H", "4c", 0.2527, 0.7074, 0.8591], ["S", "4c", 0.1374, 0.7171, 0.1648], ["Cl", "4c", 0.1159, 0.3354, 0.2445]], "relaxed_in": "r²SCAN+rVV10", "starting_structure": "a measured one from the Crystallography Open Database"}, "ground_state": {"method": "r²SCAN+rVV10", "program": "our DFT code", "energy_above_hull_meV_per_atom": 270, "magnetic_order": "none"}, "notes_on_the_results": {"notes": ["The remaining notes are on the crystal's structure and ground state.", "Its volume ends 5% smaller than in the measured structure from which it began. The calculation leaves out thermal and zero-point expansion."]}, "run_times": {"this_property": ["Our DFT code, r²SCAN+rVV10 single point with Bader charges (49 atoms, 96 k-points): 36 s on 16 vCPUs (AMD EPYC)."]}}